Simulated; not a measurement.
{"formula": "NaMnCl4", "space_group": "C2/c", "property": "refractive index and optical absorption", "method": {"name": "r²SCAN+U+rVV10 by independent particles, moved to HSE06's gap, without excitons, local fields, phonons or spin–orbit coupling", "program": "dft", "known_error": "We have no test on magnets, and in our tests on 54 other crystals with direct gaps over 1.2 eV, it missed the refractive index measured below the gap by 3% on average."}, "notes": ["In a magnet one shift for all transitions is crude, and those within an ion's own shell, which colour many such crystals, are missing. Local fields would lower the index and the absorption most for light polarised perpendicular to its layers. In our tests on four layered semiconductors, that index less the one within the layers was 0.2 to 0.6 too high, so a large birefringence may be half the real one, and a small one many times too small or of the wrong sign.", "The onsets share the error of HSE06's gap. In our tests on 44 magnetic insulators of 3d metals, HSE06 missed the measured gap, mostly an edge of absorption, by 0.7 eV on average, and was usually too wide.", "The remaining notes are on the crystal's structure and ground state.", "In our tests on five chlorides and bromides, the gap in r²SCAN with a U was up to 1.5 eV too narrow.", "r²SCAN+U+rVV10 can choose the wrong magnetic order, or give one to a crystal that really has none."], "caution": "The crystal's structure or ground state is in some doubt; see the notes after the results.", "structure": {"cell": {"a": 15.344, "b": 3.746, "c": 11.657, "beta": 122.59}, "sites": [["Na", "4e", 0, 0.2426, 0.25], ["Mn", "4c", 0.25, 0.25, 0], ["Cl", "8f", 0.0849, 0.2557, 0.955], ["Cl", "8f", 0.2033, 0.1727, 0.3323]], "relaxed_in": "r²SCAN+U+rVV10 (U = 1.7 eV on Mn)", "starting_structure": "a calculated one from the Alexandria database"}, "values": {"refractive_index_at_long_wavelengths": 1.9, "electronic_permittivity": 3.6, "refractive_index_at_589_nm": 2.03, "refractive_index_at_589_nm_by_polarisation": {"at 24° from c": 1.95, "at 8° from b": 1.99, "at 10° from a": 2.14}, "birefringence_at_long_wavelengths": 0.144, "birefringence_at_589_nm": 0.186, "abbe_number": null, "onset_of_direct_absorption_at_1_per_μm_eV": 2.59, "onset_above_band_gap_eV": 0.09, "onset_of_direct_absorption_at_10_per_μm_eV": 2.73, "direct_absorption_at_589_nm_per_μm": 0, "efficiency_of_an_ideal_solar_cell_0.5_μm_thick_by_direct_absorption_percent": 10.4}, "ground_state": {"method": "r²SCAN+U+rVV10", "program": "dft", "energy_above_hull_meV_per_atom": 7, "magnetic_order": "antiferromagnetic"}, "notes_on_the_results": {"notes": ["Every transition is moved up by 1.04 eV, which makes the least direct gap 2.58 eV, as in HSE06. The band gap in HSE06 is 2.50 eV, and without phonons nothing is absorbed between the two.", "The transition across r²SCAN+U+rVV10's least direct gap is forbidden or nearly so: its Kane energy 2|p|²/m is under 0.01 eV. The first transition at that point whose mean Kane energy is 1 eV or more lies 2.41 eV higher.", "The polarisations' onsets lie close together: their spread, from where one reaches 1 per μm to where all do, is 0.05 eV.", "Up to 10 eV, the mean ε₂, smoothed by 0.1 eV, has peaks of 2.1 at 3.2 eV, 2.3 at 4.6 eV, 2.8 at 5.3 eV and 1.4 at 7.4 eV.", "The mean index rises by 0.2532 from 656 to 486 nm, for an Abbe number of 4.1, which doesn't count, since the crystal absorbs at or near those wavelengths.", "Sunlight (AM1.5G) offers 6.2 mA/cm² above the band gap of 2.50 eV, of which a film 500 nm thick on a mirror, with no reflection at its front, absorbs 5.1 by direct transitions. With only the radiative loss of a perfect absorber with that gap, a film's efficiency would be 10.4%.", "The remaining notes are on the crystal's structure and ground state.", "Learned potentials relaxed some other structures of this formula and put them higher, and DFT didn't calculate them, so one may still be lower."]}, "run_times": {"this_property": ["HSE06 single point with band energies (24 atoms, 18 k-points, bands at 6 k-points, spin-polarised): 82 s on 32 vCPUs (Intel Xeon).", "r²SCAN+U+rVV10 single point with independent-particle optics (24 atoms, 72 k-points, 228 bands, k·p interpolation between the k-points, spin-polarised): 90 s on 16 vCPUs (AMD EPYC).", "r²SCAN+U+rVV10 single point with independent-particle optics (24 atoms, 72 k-points, 1 k-point for the optics, 61 empty bands, spin-polarised): 71 s on 16 vCPUs (AMD EPYC).", "Together these used 87 vCPU-minutes."]}}